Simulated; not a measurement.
{"formula": "Sr2CaPuO6", "space_group": "P2_1/c", "property": "relaxed structure and formation energy", "method": {"name": "r²SCAN", "program": "dft", "known_error": "On compounds of Pa to Cm in our tests, with or without rVV10, it missed over 50 measured formation enthalpies by 0.07 to 0.08 eV per atom and 147 volumes by 2.2% on average."}, "notes": ["A learned potential took the relaxation's first steps, and DFT finished it. No distortion of lower symmetry was looked for, except any that an order of spins or orbitals brings, so the crystal may be unstable against one.", "The values with spin–orbit coupling rest on a further run, with no atom moved and the spins started along c. All the others leave it out. With Pa to Cm we haven't tested the coupling's effect on the formation energy against measurement, and it can differ much between functionals and between programs.", "The hull is built from a list of measured and predicted phases of these elements, in the same method. Most of those were relaxed by a learned potential and then loosely by DFT, which in a few left the potential's cell as it was.", "In our tests the cohesive energies of Th to Cm missed by up to 1 eV per atom.", "The density takes Pu's mass number as 244.", "A label such as O1 counts that element's sites, in the structure's order.", "The formation energy is relative to fcc Sr (ferromagnetic in r²SCAN, unlike the real metal; the moments lower that metal by about 8 meV per Sr atom), fcc Ca, distorted δ-Pu (not its usual form, antiferromagnetic in r²SCAN, unlike the real metal) and O₂ molecules.", "Our list of phases has no other structure of this formula, so none was compared.", "A partly filled 5f shell has several states in r²SCAN, and a calculation can end in one that is up to 0.1 eV per atom above the lowest, with another gap and another ranking of the magnetic orders.", "The moments on plutonium are the spins alone, without the orbital moment, which opposes the spin and is usually as large or larger. The real moments on plutonium, and their order, may be quite different, or they may vanish.", "Plutonium has no stable isotope, so this crystal is radioactive.", "r²SCAN can choose the wrong magnetic order, or give one to a crystal that really has none."], "caution": "Some of these results are doubtful; see the notes after them.", "values": {"formation_energy_eV_per_atom": -3.119, "energy_above_hull_meV_per_atom": 0, "cohesive_energy_eV_per_atom": 5.72, "band_gap_eV": 0.81, "gap_is_direct": true, "least_direct_gap_eV": 0.81, "density_g_per_cm3": 6.15, "volume_Å3_per_atom": 15.0, "magnetic_order": "ferromagnetic", "kind_of_order_is_decided_in_this_method": false, "net_moment_μB_per_formula_unit": 2.0, "formation_energy_with_spin_orbit_eV_per_atom": -3.177, "band_gap_with_spin_orbit_eV": 1.35, "dimensions_of_bonding": 3, "is_polar": false, "nearest_neighbours_Å": {"Pu–O": 2.05, "Ca–O": 2.32, "Sr–O": 2.49}, "neighbours": {"Sr": "8 O at 2.49 to 3.03 Å [2 more O at 3.52 to 3.62 Å]", "Ca": "6 O (4 at 2.32 and 2 at 2.33 Å) [CaO₆ octahedron, angles 86 to 94°]", "Pu": "6 O (2 at 2.05, 2 at 2.07 and 2 at 2.08 Å) [PuO₆ octahedron]", "O1": "1 Pu at 2.05 Å, 1 Ca at 2.32 Å and 3 Sr (1 at 2.53, 1 at 2.86 and 1 at 2.94 Å)", "O2": "1 Pu at 2.08 Å, 1 Ca at 2.33 Å and 3 Sr (1 at 2.53, 1 at 2.77 and 1 at 3.03 Å)", "O3": "1 Pu at 2.07 Å, 1 Ca at 2.32 Å and 2 Sr at 2.49 and 2.58 Å"}, "shortest_distances_of_other_pairs_Å": {"Sr–Ca": 3.44, "Sr–Pu": 3.46}, "lowest_mixture_of_other_formulas": [{"formula": "Sr2PuO5", "space_group": "P2_1/c", "share_of_atoms": 0.8, "formation_energy_eV_per_atom": -3.071, "structure_is_by_analogy": true}, {"formula": "CaO", "space_group": "Fm-3m", "share_of_atoms": 0.2, "formation_energy_eV_per_atom": -3.219, "structure_is_from": "the Materials Project"}], "energy_above_that_mixture_meV_per_atom": -19}, "structure": {"cell": {"a": 5.905, "b": 6.051, "c": 10.277, "beta": 125.22}, "sites": [["Sr", "4e", 0.2374, 0.0483, 0.7483], ["Ca", "2a", 0, 0, 0], ["Pu", "2d", 0.5, 0, 0.5], ["O", "4e", 0.1717, 0.1861, 0.4544], ["O", "4e", 0.2547, 0.72, 0.4421], ["O", "4e", 0.3658, 0.0401, 0.2658]], "relaxed_in": "r²SCAN", "before_relaxation": {"source": "a calculated one from the Alexandria database", "space_group": "P2_1/c", "cell": {"a": 5.945, "b": 6.107, "c": 10.35, "beta": 124.99}, "sites": [["Sr", "4e", 0.2353, 0.0476, 0.7476], ["Ca", "2a", 0, 0, 0], ["Pu", "2d", 0.5, 0, 0.5], ["O", "4e", 0.1725, 0.1885, 0.4528], ["O", "4e", 0.2531, 0.7215, 0.4401], ["O", "4e", 0.3672, 0.0414, 0.2665]]}}, "notes_on_the_results": {"notes": ["Another state ties with parallel spins, which are shown by convention.", "The lowest orders that were compared lie within 1 meV per magnetic atom of each other, so in this method the crystal would order only below about 10 K, if at all, unless other pairs of spins couple more strongly.", "Through its 8 O, Sr shares faces with 1 Ca and 1 Pu, edges with 4 Sr, 2 Ca and 2 Pu, and corners with 6 Sr, 1 Ca and 1 Pu. Through its 6 O, Ca shares faces with 2 Sr, edges with 4 Sr, and corners with 2 Sr and 6 Pu. Through its 6 O, Pu shares faces with 2 Sr, edges with 4 Sr, and corners with 2 Sr and 6 Ca.", "The relaxed crystal is itself among the listed phases, one built by analogy with a form of Sr₂CaUO₆.", "The magnetic order is undecided, since the lowest states are too close to rank with confidence.", "The gap depends on the order: in r²SCAN and on the same k-points, another state, with opposed spins and no net moment, has a gap that is 0.07 eV wider.", "The band gap is direct, at the zone-boundary point k = (0.5, 0, −1). Both edges of the gap belong to the majority spin. r²SCAN puts the filled 5f levels of plutonium too high and the empty ones too low, so the real gap may be much wider than r²SCAN's, as it was by 1.5 to 2 eV in our tests of three dioxides. Here k is in the reciprocal axes of the conventional cell.", "In a run with spin–orbit coupling, the spin density nearly cancels within each atom and over the cell, but it doesn't vanish. The magnetic orders were compared without the coupling, which can change which is lowest.", "A run with spin–orbit coupling can settle in several states, so it was started both afresh and from the saved density of a run without the coupling. A further start, from very small moments on Pu, ended 55 meV per Pu atom below the lower of those, which had a gap of 0.74 eV. So that further start gives the values with the coupling. In the state that is given, Pu's spin density nearly cancels within the atom, so its moment may exist only without the coupling. These starts can't rule out a still lower state. Each run that read the density was on the DFT code, and its time includes a repeat of the run that saved it."]}, "run_times": {"relaxation_and_ground_state": ["The learned potential PET-OMat, first guess at the structure, which DFT may not use (20 atoms): 7 s on 4 vCPUs (AMD EPYC).", "r²SCAN single point, 2 runs (20 atoms): 9 s (72 k-points, light settings) and 48 s (36 k-points, spin-polarised) on 4 vCPUs (AMD EPYC).", "r²SCAN single point, 21 runs (spin-polarised): from 14 s (20 atoms, 72 k-points, light settings) to 5.4 min (40 atoms, 36 k-points, light settings) on 16 vCPUs, summing to 27 min.", "r²SCAN relaxation (20 atoms, 72 k-points, spin-polarised, 7 steps): 3.5 min on 16 vCPUs (Intel Xeon).", "r²SCAN single point with band energies, 4 runs (20 atoms, spin-polarised): from 28 s (36 k-points, bands at 14 k-points) to 98 s (144 k-points, bands at 10 k-points) on 16 vCPUs, summing to 4.2 min.", "r²SCAN+SOC single point with band energies, 3 runs (20 atoms, 36 k-points): from 2.6 min (bands at 14 k-points) to 16 min (with a search for the band edges over many further k-points) on 16 vCPUs (Intel Xeon), summing to 27 min.", "r²SCAN+SOC single point with band energies (20 atoms, 36 k-points, bands at 14 k-points): 27 min on 4 vCPUs (Intel Xeon).", "Together these used 18 vCPU-hours."]}}